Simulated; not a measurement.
{"formula": "Mg3Cu4P4", "space_group": "Immm", "property": "plasma frequency and Fermi velocity", "method": {"name": "r²SCAN", "program": "The DFT code and BoltzTraP2 26.3.1", "known_error": "In our tests on 28 metals, its plasma frequencies missed the measured ones by 13% in the median and were mostly too high, most of all in the magnets Fe and FeSn, at 1.7 and 2.6 times the measured."}, "notes": ["BoltzTraP2 interpolated the bands from 221 irreducible k-points. The sums over the Fermi surface are at 300 K, without spin–orbit coupling. The plasma frequency is Drude's, unscreened. All electrons are taken to have one mean free path λ, which isn't calculated. Correlations that make electrons heavier are left out."], "values": {"plasma_frequency_eV": 2.76, "rms_fermi_velocity_1e5_m_per_s": 4.54, "resistivity_times_mean_free_path_1e-16_ohm_m2": 31.2, "lowest_plasma_frequency_eV": 2.17, "highest_plasma_frequency_eV": 3.14, "resistivity_times_mean_free_path_along_best_axis_1e-16_ohm_m2": 24.7, "resistivity_times_mean_free_path_along_worst_axis_1e-16_ohm_m2": 47.6}, "structure": {"cell": {"a": 3.846, "b": 6.632, "c": 12.56}, "sites": [["Mg", "2a", 0, 0, 0], ["Mg", "4j", 0.5, 0, 0.3767], ["Cu", "8l", 0, 0.2942, 0.3237], ["P", "4h", 0, 0.1901, 0.5], ["P", "4i", 0, 0, 0.2149]], "relaxed_in": "r²SCAN", "starting_structure": "a calculated one from the Alexandria database"}, "ground_state": {"method": "r²SCAN", "program": "dft", "energy_above_hull_meV_per_atom": 91, "magnetic_order": "none"}, "notes_on_the_results": {"notes": ["The plasma frequency is 3.14 eV along b, 2.89 along a and 2.17 along c, with a root mean square of 2.76. On their own k-mesh, these sums have 0.21 states per eV and atom at the Fermi level.", "The resistivity times λ is 24.7 × 10⁻¹⁶ Ω m² along b, 28.9 along a and 47.6 along c, with a harmonic mean of 31.2."]}, "run_times": {"this_property": ["r²SCAN single point with band energies, 3 runs (11 atoms, 300 k-points): from 8 s (bands at 93 k-points) to 13 s (bands at 320 k-points) on 16 vCPUs (AMD EPYC), summing to 33 s.", "BoltzTraP2, band interpolation and Boltzmann transport, 2 runs (11 atoms, 4 bands): 4 s (93 irreducible k-points) and 5 s (221 irreducible k-points) on 4 vCPUs (Intel Xeon).", "Together these used 9.4 vCPU-minutes."]}}